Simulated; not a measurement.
{"conductor": "RuAl (CsCl type)", "boundary": "Σ3 (112)[1-10] symmetric tilt boundary", "disorientation_deg": 60.0, "guest": "Ti in place of Ru", "series": ["The resistance that guests add to the Σ3 (112)[1-10] symmetric tilt boundary of RuAl (CsCl type)", "The resistance that Ti adds to conductors' grain boundaries"], "method": "Landauer transmission at zero bias between two semi-infinite perfect crystals, from plane-wave PAW DFT in our DFT code, in r²SCAN, PBEsol and LAK (the meta-GGA of Lebeda, Aschebrock and Kümmel), all on one structure. The junction's potential comes from a slab of 78 atoms, with about 15 Å or more of each crystal, k-points that span 38 Å or more, a Gaussian smearing of 0.1 eV and no search for lower electronic states. Each crystal's potential comes from a bulk run of its own. The plane waves fade out smoothly around 450 eV in r²SCAN, 360 eV in PBEsol and 570 eV in LAK. The conductance per area, G, is averaged over the electrons' energies at 300 K, with the atoms at rest, and is summed over 736 inequivalent k-points in r²SCAN, which the program refined. With G₁ and G₂ the perfect crystals' ballistic conductances, the specific resistance is 1/G − (1/G₁ + 1/G₂)/2, a formula that takes the arriving electrons' directions to be randomised. 1 fΩ m² is 10⁻¹⁵ Ω m². Those sizes and methods are of the cell with 4.59 guests per nm². The clean boundary has the same cutoffs, in its own repeat.", "structure_found_by": "The clean boundary is flat, ordered and at 0 K. 1,492 trials on interatomic potentials, ranked by the learned potential PET-MAD, proposed its forms, at the crystal's own composition. r²SCAN relaxed the best in a periodic bicrystal, whose boundaries are about 14 Å apart, and this is the lowest that ended soundly, or the simplest that ties with it. It was then set between two perfect crystals at r²SCAN's lattice, which were held at the offset of that bicrystal's grains, and r²SCAN relaxed the 18 Å between them again, in a slab with about 7 Å or more of each. At 1.15 guests per nm², a learned potential proposed the guest's sites, r²SCAN relaxed 3 of them, and the lowest sound one was taken. Each denser cell starts from that site in a smaller repeat, with no new search, so it needn't be the lowest form at its coverage, and whether it would form wasn't calculated. Every cell was relaxed as a bicrystal with guests at one of its two boundaries, whose grains could part and slide, and then between perfect crystals as the clean one was. The guests are an ordered array, and not a random one. The dilute guest had no moment over 0.1 μB, so no cell has spin.", "tests": "On 15 ordered grain boundaries in 11 conductors, 25 Å of each crystal in the slab changed the resistance by at most 0.5%. Relaxing a region about 10 Å thicker around each of those boundaries changed its resistance by at most 2%. As a second code, SIESTA with TBtrans repeated 200 of our smaller ordered boundaries in PBEsol, on the same structures and by the same formula. Of those, 95 had a guest, and 183 were drawn at random. It gave no result on 2 more. Our DFT code's whole resistance differed from SIESTA's by a median 1.3%, and by at most 20%. In seven null tests, in which the guest was the host's own atom in a shaken supercell, the resistance came within 1.5% of the clean boundary's, and our margin for a real change is twice that. Without the refined run, what the guests add in the main method moved by a median 0.2% of the clean boundary's resistance, and by at most 3%, in 51 cells of 19 cases. A null test at copper's coherent twin was then 3.6% off, so without that run the margin is 7% at a boundary that reflects under a tenth.", "lab_check": "We found no usable measurement of what a known amount of an impurity adds to a boundary's resistance. On elemental metals' clean boundaries this method missed its lab check, as in earlier studies, since real polycrystals resisted up to several times as much.", "the_dilute_site": {"about": "In r²SCAN, PBEsol and RPBE, on r²SCAN's structures, scaled to each method's lattice, at a fixed length and at 0 K. A negative energy favours the boundary over the guest's lowest such site in the bulk. In 20 tests, twice the area moved such an energy by about 0.04 eV on average (3 to 6% of the mean size), and by 0.2 eV at most. The lab check above isn't of these energies.", "sort": "in place of Ru", "distance_from_the_boundary's_plane_A": 1.04, "segregation_energy_eV": {"r²SCAN": -0.82, "PBEsol": -0.84, "RPBE": -0.76}}, "by_coverage": [{"guests_per_nm2": 1.15, "guests'_spacing_along_their_rows_and_between_those_A": [9.9, 8.8], "doubts": ["Some of these results are doubtful; see the notes after them."], "results": {"r²SCAN": {"specific_resistance_fOhm_m2": 0.884, "conductance_per_fOhm_m2": 0.6176, "perfect_crystal's_ballistic_conductance_per_fOhm_m2": 1.36, "percent_of_channels_reflected": 54.6, "program's_estimate_of_the_k_sum's_error_in_the_conductance_percent": 0.8}, "PBEsol": {"specific_resistance_fOhm_m2": 0.847, "conductance_per_fOhm_m2": 0.6331, "perfect_crystal's_ballistic_conductance_per_fOhm_m2": 1.36, "percent_of_channels_reflected": 53.6, "program's_estimate_of_the_k_sum's_error_in_the_conductance_percent": 0.8}, "LAK": {"specific_resistance_fOhm_m2": 0.934, "conductance_per_fOhm_m2": 0.5997, "perfect_crystal's_ballistic_conductance_per_fOhm_m2": 1.36, "percent_of_channels_reflected": 56.0, "program's_estimate_of_the_k_sum's_error_in_the_conductance_percent": 0.7}}, "clean_boundary's_specific_resistance_fOhm_m2": {"r²SCAN": 0.655, "PBEsol": 0.622, "LAK": 0.697}, "added_resistance_fOhm_m2": {"r²SCAN": 0.229, "PBEsol": 0.225, "LAK": 0.237}, "added_as_percent_of_the_clean": {"r²SCAN": 35, "PBEsol": 36, "LAK": 34}, "agreement": "All 3 methods with a value have it raise the resistance, by 34% to 36%.", "in_r²SCAN": {"guest's_neighbours_within_1.25_times_its_shortest_bonds_A": {"Ru": [2.36, 2.65, 2.65, 3.01, 3.06, 3.06], "Al": [2.63, 2.8, 2.8, 2.8, 2.81, 2.81, 2.93]}, "widening_over_the_clean_boundary_A": 0.02, "grains'_slide_from_the_start_A": 0.16, "largest_change_in_a_distance_under_3.5_A_from_the_start_A": 0.06, "guest's_Bader_charge_e": 1.28}, "notes_on_the_results": {"doubts": ["In r²SCAN and PBEsol and LAK this cell or the clean one lacks the second, refined self-consistent run, so their difference is less sure."]}}, {"guests_per_nm2": 2.29, "guests'_spacing_along_their_rows_and_between_those_A": [6.7, 6.5], "doubts": ["Some of these results are doubtful; see the notes after them."], "results": {"r²SCAN": {"specific_resistance_fOhm_m2": 1.12, "conductance_per_fOhm_m2": 0.5414, "perfect_crystal's_ballistic_conductance_per_fOhm_m2": 1.37, "percent_of_channels_reflected": 60.4, "program's_estimate_of_the_k_sum's_error_in_the_conductance_percent": 0.8}, "PBEsol": {"specific_resistance_fOhm_m2": 1.08, "conductance_per_fOhm_m2": 0.5509, "perfect_crystal's_ballistic_conductance_per_fOhm_m2": 1.37, "percent_of_channels_reflected": 59.7, "program's_estimate_of_the_k_sum's_error_in_the_conductance_percent": 0.8}, "LAK": {"specific_resistance_fOhm_m2": 1.16, "conductance_per_fOhm_m2": 0.5286, "perfect_crystal's_ballistic_conductance_per_fOhm_m2": 1.37, "percent_of_channels_reflected": 61.3, "program's_estimate_of_the_k_sum's_error_in_the_conductance_percent": 0.7}}, "clean_boundary's_specific_resistance_fOhm_m2": {"r²SCAN": 0.655, "PBEsol": 0.622, "LAK": 0.697}, "added_resistance_fOhm_m2": {"r²SCAN": 0.46, "PBEsol": 0.462, "LAK": 0.463}, "added_as_percent_of_the_clean": {"r²SCAN": 70, "PBEsol": 74, "LAK": 66}, "agreement": "All 3 methods with a value have it raise the resistance, by 66% to 74%.", "in_r²SCAN": {"guest's_neighbours_within_1.25_times_its_shortest_bonds_A": {"Ru": [2.38, 2.61, 2.61, 3.03, 3.03, 3.1], "Al": [2.64, 2.78, 2.81, 2.81, 2.82, 2.82, 2.91]}, "widening_over_the_clean_boundary_A": 0.03, "grains'_slide_from_the_start_A": 0.43, "largest_change_in_a_distance_under_3.5_A_from_the_start_A": 0.29, "guest's_Bader_charge_e": 1.29}, "notes_on_the_results": {"doubts": ["From its start at the searched site the grains slid by 0.4 Å, and neighbours' distances changed by up to 0.3 Å. So the boundary has changed its form, and the added resistance includes that.", "In r²SCAN and PBEsol and LAK this cell or the clean one lacks the second, refined self-consistent run, so their difference is less sure."]}}, {"guests_per_nm2": 4.59, "guests'_spacing_along_their_rows_and_between_those_A": [4.2, 5.2], "doubts": ["Some of these results are doubtful; see the notes after them."], "results": {"r²SCAN": {"specific_resistance_fOhm_m2": 1.7, "conductance_per_fOhm_m2": 0.4116, "perfect_crystal's_ballistic_conductance_per_fOhm_m2": 1.37, "percent_of_channels_reflected": 69.9, "program's_estimate_of_the_k_sum's_error_in_the_conductance_percent": 0.8}, "PBEsol": {"specific_resistance_fOhm_m2": 1.67, "conductance_per_fOhm_m2": 0.4157, "perfect_crystal's_ballistic_conductance_per_fOhm_m2": 1.37, "percent_of_channels_reflected": 69.6, "program's_estimate_of_the_k_sum's_error_in_the_conductance_percent": 0.8}, "LAK": {"specific_resistance_fOhm_m2": 1.74, "conductance_per_fOhm_m2": 0.4049, "perfect_crystal's_ballistic_conductance_per_fOhm_m2": 1.36, "percent_of_channels_reflected": 70.3, "program's_estimate_of_the_k_sum's_error_in_the_conductance_percent": 0.7}}, "clean_boundary's_specific_resistance_fOhm_m2": {"r²SCAN": 0.655, "PBEsol": 0.622, "LAK": 0.697}, "added_resistance_fOhm_m2": {"r²SCAN": 1.04, "PBEsol": 1.05, "LAK": 1.04}, "added_as_percent_of_the_clean": {"r²SCAN": 159, "PBEsol": 169, "LAK": 149}, "agreement": "All 3 methods with a value have it raise the resistance, by 149% to 169%.", "in_r²SCAN": {"guest's_neighbours_within_1.25_times_its_shortest_bonds_A": {"Ru": [2.43, 2.57, 2.57, 2.85, 2.85], "Al": [2.59, 2.61, 2.84, 2.87, 2.87, 2.88, 2.88, 3.11]}, "widening_over_the_clean_boundary_A": 0.07, "grains'_slide_from_the_start_A": 0.82, "largest_change_in_a_distance_under_3.5_A_from_the_start_A": 0.4, "guest's_Bader_charge_e": 1.27}, "notes_on_the_results": {"doubts": ["From its start at the searched site the grains slid by 0.8 Å, and neighbours' distances changed by up to 0.4 Å. So the boundary has changed its form, and the added resistance includes that.", "In r²SCAN and PBEsol and LAK this cell or the clean one lacks the second, refined self-consistent run, so their difference is less sure."]}}], "the_boundary": {"about": "In r²SCAN, for the clean boundary in the periodic bicrystal. A bond joins unlike atoms within 3.23 Å. An atom is disturbed if its neighbours lie, as a root mean square, over a tenth of the shortest bond from their places in either grain.", "lattice_constants_A": [2.983, 2.983, 2.983], "energy_J_m2": 0.633, "excess_volume_A3_per_A2": 0.14, "repeat's_area_A2": 21.8, "the_boundary's_plane_is": "a mirror", "disturbed_atoms_per_nm2": 27.5, "net_bonds_missing_per_nm2": 9.2, "shortest_distances_A": {"bicrystal": {"Al–Al": 2.72, "Al–Ru": 2.53, "Ru–Ru": 2.51}, "bulk": {"Al–Al": 2.98, "Al–Ru": 2.58, "Ru–Ru": 2.98}}}, "structure_at_4.59_guests_per_nm2": {"guest's_place_among_the_atoms_between_counted_from_0": 13, "repeat_in_the_plane_A": [[4.2186, 0.0, 0.0], [0.0, 5.1668, 0.0]], "lower_crystal": {"fills_the_heights_below_A": 4.328, "vectors_A": [[4.2186, 0.0, 0.0], [0.0, 5.1668, 0.0], [-2.1093, 1.7223, 1.2178]], "atoms_A": [["Ru", 3.164, 1.745, 6.154], ["Al", 3.164, 2.606, 8.59]]}, "atoms_between_A": [["Al", 1.055, 2.596, 4.933], ["Ru", 1.055, 0.017, 4.932], ["Al", 3.164, 4.329, 6.162], ["Ru", 3.164, 1.743, 6.156], ["Ru", 1.055, 3.454, 7.359], ["Al", 1.055, 0.873, 7.375], ["Ru", 3.164, 0.026, 8.607], ["Al", 3.164, 2.635, 8.604], ["Al", 1.055, 4.34, 9.751], ["Ru", 1.055, 1.775, 9.828], ["Al", 3.164, 0.968, 10.892], ["Ru", 3.164, 3.57, 11.264], ["Al", 1.055, 2.449, 12.219], ["Ti", 1.055, 5.04, 12.501], ["Ru", 3.164, 0.995, 13.454], ["Al", 3.164, 3.556, 13.775], ["Ru", 1.055, 4.418, 14.849], ["Al", 1.055, 1.808, 14.937], ["Ru", 3.164, 2.675, 16.056], ["Al", 3.164, 0.11, 16.106], ["Ru", 1.055, 0.926, 17.316], ["Al", 1.055, 3.505, 17.34], ["Al", 3.164, 1.79, 18.524], ["Ru", 3.164, 4.37, 18.534], ["Al", 1.055, 0.06, 19.748], ["Ru", 1.055, 2.642, 19.765], ["Al", 3.164, 3.519, 20.967], ["Ru", 3.164, 0.935, 20.972], ["Al", 1.055, 1.791, 22.194], ["Ru", 1.055, 4.377, 22.189]], "upper_crystal": {"fills_the_heights_above_A": 22.798, "vectors_A": [[-4.2186, 0.0, 0.0], [0.0, -5.1668, 0.0], [2.1093, -1.7223, 1.2178]], "atoms_A": [["Ru", 3.164, 4.378, 18.536], ["Al", 3.164, 3.517, 20.972]]}}, "run_times": ["r²SCAN relaxation between two leads, in our DFT code (54 atoms): 11 s on one H200.", "r²SCAN relaxation of a bicrystal and its third vector, in our DFT code, 2 runs (88 to 176 atoms): 50 to 134 s each on 32 vCPUs (AMD EPYC).", "r²SCAN relaxation of a bicrystal and its third vector, in our DFT code, 2 runs (88 to 176 atoms): 8 to 10 s each on one H200.", "r²SCAN relaxation between two leads, in our DFT code, 3 runs (54 to 216 atoms): 48 to 466 s each on 32 vCPUs (AMD EPYC, Intel Xeon).", "r²SCAN transmission in our DFT code (312 atoms): 141 s on one H100.", "PBEsol transmission in our DFT code (312 atoms): 158 s on one H100.", "LAK transmission in our DFT code (312 atoms): 209 s on one H100.", "r²SCAN transmission in our DFT code, 3 runs (78 to 156 atoms): 172 to 1,547 s each on 32 vCPUs (AMD EPYC, Intel Xeon).", "PBEsol transmission in our DFT code, 3 runs (78 to 156 atoms): 388 to 1,318 s each on 32 vCPUs (AMD EPYC, Intel Xeon).", "LAK transmission in our DFT code, 3 runs (78 to 156 atoms): 343 to 1,639 s each on 32 vCPUs (AMD EPYC, Intel Xeon).", "r²SCAN relaxation of a bicrystal and its third vector, in our DFT code, 2 runs (44 atoms): 29 to 60 s each on 16 vCPUs (AMD EPYC)."]}